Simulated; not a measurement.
{"formula": "W2NiIr", "space_group": "Pmm2", "property": "electric field gradients and quadrupole couplings", "method": {"name": "r²SCAN", "program": "our DFT code", "known_error": "These runs use's own PAW data, which differ from the ground state's."}, "notes": ["The gradients are for atoms at rest. Vzz is the tensor's principal value of largest size. A coupling is the size of eQVzz/h, for the isotope's tabulated quadrupole moment Q (Stone, IAEA, INDC(NDS)-0833, 2021). A site's number counts its element's sites in the structure's order.", "Spin–orbit coupling is left out, which can move the gradients at and beside W and Ir. In our tests it moved some heavy elements' by next to nothing, and Bi's in Bi₂Se₃ by over half.", "We haven't compared a gradient at W1 and W2 with measurement, so the known error doesn't cover it."], "caution": "Some of these results are doubtful; see the notes after them.", "structure": {"cell": {"a": 2.726, "b": 4.348, "c": 4.755}, "sites": [["W", "1a", 0, 0, 0], ["W", "1b", 0, 0.5, 0.3462], ["Ni", "1c", 0.5, 0, 0.4918], ["Ir", "1d", 0.5, 0.5, 0.8279]], "relaxed_in": "r²SCAN", "starting_structure": "a calculated one from the Alexandria database"}, "values": {"sites": {"W1": {"Vzz_1e21_V_per_m2": -25.8, "asymmetry": 0.56}, "W2": {"Vzz_1e21_V_per_m2": 5.01, "asymmetry": 0.12}, "Ni": {"Vzz_1e21_V_per_m2": 0.8, "asymmetry": 0.66, "isotope": "61Ni", "quadrupole_coupling_size_MHz": 3.14, "highest_NQR_line_MHz": 1.68}, "Ir": {"Vzz_1e21_V_per_m2": -6.09, "asymmetry": 0.15, "Vzz_axis": "along b", "isotope": "191Ir", "quadrupole_coupling_size_MHz": 120, "highest_NQR_line_MHz": 60.3}}}, "ground_state": {"method": "r²SCAN", "program": "our DFT code", "energy_above_hull_meV_per_atom": 80, "magnetic_order": "none"}, "notes_on_the_results": {"notes": ["By Löwdin's projections in our DFT code, Ir's d orbitals hold 7.86 electrons, and dxy + dx²−y² − (dxz + dyz)/2 − dz² is −0.01, with z along the axis of Vzz. These counts move charge from anions to cations, so they compare only between sites with like neighbours, and to about 0.03 electron. A positive imbalance makes Vzz more positive, but uneven p orbitals, which aren't counted, often outweigh it.", "The gradient at Ir is less sure than the known error says.", "The gradient at Ni is less sure than the known error says. In our repeats of gradients over 0.3 × 10²¹ V/m² that passed our other checks, our DFT code's and VASP's sizes differed by over a quarter at 17 of 48 sites of Ni, against 4% of the sites of most other elements.", "At W1, W2 and Ni, a coarser mesh of k-points may change the gradient by up to a quarter, or by 0.04 × 10²¹ V/m² where it is small."]}, "run_times": {"this_property": ["Our DFT code, r²SCAN single point with electric field gradients (4 atoms, 17,748 k-points): 46 s on 16 vCPUs (Intel Xeon).", "Our DFT code, r²SCAN single point with electric field gradients on a coarser k-mesh as a check (4 atoms, 6,552 k-points): 84 s on 4 vCPUs (Intel Xeon).", "Our DFT code, r²SCAN single point (4 atoms, 3,740 k-points): 54 s on 4 vCPUs (AMD EPYC).", "Together these used 21 vCPU-minutes."]}}